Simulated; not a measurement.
{"series": "Knocking atoms off bare Cu(110), along the normal", "what_changes": "the kicked atoms", "about": "These values are gathered from the members' own records, and the series may have further members that aren't given here. A pair of members is compared in the methods that have both. The methods disagree on it if two put it in opposite orders, each by more than any stated margin, and it's otherwise too close to tell if one is within that margin. Signs are counted likewise. A percentage is null where the mean size is within the margin. Agreement between methods doesn't show that they're right.", "quantities": [{"quantity": "the least kick that takes it off, in eV", "methods_and_checks": ["Molecular dynamics in r²SCAN in VASP, on few k-points, with each threshold found to within 3%. Where surfaces are compared, each has one site, chosen for its few bonds to the host, and beside a foreign atom if any is. It needn't be the easiest site. A group's atoms all get the same velocity, and the threshold for a recoil of just one of them could be quite different. A sample was searched again in other functionals. Three thresholds in r²SCAN were checked against electron-beam damage. A threshold's largest part is the energy to free an atom, which was checked by 24 elements' cohesive energies, without zero-point or spin–orbit terms. In r²SCAN those are a mean of 0.36 eV (6%) off, and the differences between elements 0.51 eV (25%), of which 94% have the right sign. The three thresholds meet the marks that were set beforehand, but those differences miss theirs, of 20%, so a comparison between elemental solids is rough."], "members": [{"member": "Cu from atom 48, with 11 bonds to Cu", "note": "It probably has to squeeze past another atom. Its own record lists doubts.", "r²SCAN": 5.77}, {"member": "Cu from atom 56, with 7 bonds to Cu", "r²SCAN": 4.56}]}, {"quantity": "the frozen removal energy, in eV", "methods_and_checks": ["In VASP, on few k-points. The energy to take the kicked atoms far away with every atom frozen, theirs and the slab's, as single points on the r²SCAN structure. The slab and the free atoms are each neutral, and each the lowest that a few starting spins led to. The other methods start from r²SCAN's electronic states, and only rVV10 has long-range dispersion. Nothing relaxes, so it's more than a desorption energy. It can't be measured."], "members": [{"member": "Cu from atom 48, with 11 bonds to Cu", "note": "Its own record lists doubts.", "r²SCAN": 4.96, "r²SCAN+rVV10": 5.25, "PBEsol": 5.25, "RPBE": 3.67}, {"member": "Cu from atom 56, with 7 bonds to Cu", "r²SCAN": 4.24, "r²SCAN+rVV10": 4.48, "PBEsol": 4.43, "RPBE": 3.17}], "agreement": {"margin": 0.1, "all methods": {"on_each_member's_sign": {"agree": 2, "disagree": 0}, "on_each_pair's_order": {"agree": 1, "disagree": 0}}, "r²SCAN+rVV10 against r²SCAN": {"on_each_member's_sign": {"agree": 2, "disagree": 0}, "on_each_pair's_order": {"agree": 1, "disagree": 0}, "mean_difference": 0.265, "mean_absolute_difference_as_percent_of_the_mean_size": 5.8, "mean_absolute_difference_in_changes_between_members_as_percent_of_their_mean_size": 6.9}, "PBEsol against r²SCAN": {"on_each_member's_sign": {"agree": 2, "disagree": 0}, "on_each_pair's_order": {"agree": 1, "disagree": 0}, "mean_difference": 0.24, "mean_absolute_difference_as_percent_of_the_mean_size": 5.2, "mean_absolute_difference_in_changes_between_members_as_percent_of_their_mean_size": 13.9}, "RPBE against r²SCAN": {"on_each_member's_sign": {"agree": 2, "disagree": 0}, "on_each_pair's_order": {"agree": 1, "disagree": 0}, "mean_difference": -1.18, "mean_absolute_difference_as_percent_of_the_mean_size": 25.7, "mean_absolute_difference_in_changes_between_members_as_percent_of_their_mean_size": 30.6}}}]}